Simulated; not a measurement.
{"formula": "Pu2C2Br", "space_group": "C2/c", "property": "relaxed structure and formation energy", "method": {"name": "r²SCAN", "program": "dft", "known_error": "On compounds of Pa to Cm in our tests, with or without rVV10, it missed over 50 measured formation enthalpies by 0.07 to 0.08 eV per atom and 147 volumes by 2.2% on average."}, "notes": ["A learned potential took the relaxation's first steps, and DFT finished it. No distortion of lower symmetry was looked for, except any that an order of spins or orbitals brings, so the crystal may be unstable against one.", "The values with spin–orbit coupling rest on a further run, with no atom moved and the spins started along c. All the others leave it out. With Pa to Cm we haven't tested the coupling's effect on the formation energy against measurement, and it can differ much between functionals and between programs.", "The hull is built from a list of measured and predicted phases of these elements, in the same method. Most of those were relaxed by a learned potential and then loosely by DFT, which in a few left the potential's cell as it was.", "In our tests the cohesive energies of Th to Cm missed by up to 1 eV per atom.", "The density takes Pu's mass number as 244.", "The states at the Fermi level are averaged over about 0.1 eV.", "Our list of phases has no other structure of this formula, so none was compared.", "A partly filled 5f shell has several states in r²SCAN, and a calculation can end in one that is up to 0.1 eV per atom above the lowest, with another gap and another ranking of the magnetic orders. In our tests, r²SCAN's volumes for metals with moments on plutonium ran from 6% too small to 10% too large.", "The moments on plutonium are the spins alone, without the orbital moment, which opposes the spin and is usually as large or larger. The real moments on plutonium, and their order, may be quite different, and in many such metals they vanish. With five 5f electrons plutonium's real moment is about 1 μB at most, and with six it is zero, so a larger spin here doesn't mean a larger real moment.", "Plutonium has no stable isotope, so this crystal is radioactive.", "DFT can miss strong correlation in the 5f bands of plutonium, so the real states at the Fermi level may be quite different.", "r²SCAN can give a metal moments that are too large, or that the real one lacks, and can choose the wrong order."], "values": {"formation_energy_eV_per_atom": -0.863, "energy_above_hull_meV_per_atom": 0, "cohesive_energy_eV_per_atom": 5.47, "band_gap_eV": 0.0, "states_at_fermi_level_per_eV_per_atom": 0.78, "unenhanced_sommerfeld_coefficient_mJ_per_K2_per_mol_of_atoms": 1.84, "density_g_per_cm3": 10.26, "volume_Å3_per_atom": 19.16, "magnetic_order": "antiferromagnetic", "kind_of_order_is_decided_in_this_method": true, "net_moment_μB_per_formula_unit": 0.0, "formation_energy_with_spin_orbit_eV_per_atom": -0.847, "band_gap_with_spin_orbit_eV": 0.0, "states_at_fermi_level_with_spin_orbit_per_eV_per_atom": 0.86, "dimensions_of_bonding": 3, "is_polar": false, "nearest_neighbours_Å": {"C–C": 1.37, "Pu–C": 2.29, "Pu–Br": 3.16}, "neighbours": {"Pu": "5 C at 2.29 to 2.71 Å, 3 Br (1 at 3.16, 1 at 3.17 and 1 at 3.28 Å) and 4 Pu (2 at 3.52 and 2 at 3.59 Å)", "C": "1 C at 1.37 Å and 5 Pu at 2.29 to 2.71 Å", "Br": "6 Pu (2 at 3.16, 2 at 3.17 and 2 at 3.28 Å)"}, "lowest_mixture_of_other_formulas": [{"formula": "Pu4C4Br3", "space_group": "P-1", "share_of_atoms": 0.733, "formation_energy_eV_per_atom": -1.012, "structure_is_by_analogy": true}, {"formula": "Pu4C3", "space_group": "R-3m", "share_of_atoms": 0.156, "formation_energy_eV_per_atom": -0.209, "structure_is_by_analogy": true}, {"formula": "Pu2C3", "space_group": "I-43d", "share_of_atoms": 0.111, "formation_energy_eV_per_atom": -0.281, "structure_is_from": "the Materials Project"}], "energy_above_that_mixture_meV_per_atom": -57}, "structure": {"cell": {"a": 15.235, "b": 3.985, "c": 6.42, "beta": 100.62}, "sites": [["Pu", "8f", 0.1532, 0.1815, 0.1513], ["C", "8f", 0.2217, 0.3681, 0.5282], ["Br", "4e", 0, 0.7043, 0.25]], "relaxed_in": "r²SCAN", "before_relaxation": {"source": "a calculated one, made by putting other elements into a structure from the Materials Project or the Crystallography Open Database and relaxing it with the learned potential PET-OMat", "left_out_as_compressed": true, "compared_with": "the relaxed cell, which is over 3% larger"}}, "notes_on_the_results": {"notes": ["Through its 5 C and 3 Br, Pu shares faces with 4 Pu, edges with 10 Pu, and corners with 3 Pu.", "The formation energy is relative to distorted δ-Pu (not its usual form, antiferromagnetic in r²SCAN, unlike the real metal), graphite and solid Br₂.", "The relaxed crystal is itself among the listed phases, one from OQMD."]}, "run_times": {"relaxation_and_ground_state": ["r²SCAN single point (10 atoms, 72 k-points, spin-polarised): 4.9 min on 4 vCPUs (Intel Xeon).", "r²SCAN single point, 17 runs (spin-polarised): from 26 s (10 atoms, 200 k-points, light settings) to 5.8 min (20 atoms, 280 k-points) on 16 vCPUs, summing to 36 min.", "r²SCAN relaxation, with its SCF unconverged (10 atoms, 225 k-points, spin-polarised): 76 s on 16 vCPUs (Intel Xeon).", "r²SCAN relaxation, 6 runs (spin-polarised): from 3.5 min (20 atoms, 100 k-points, 8 steps) to 12 min (10 atoms, 225 k-points, 7 steps) on 16 vCPUs, summing to 42 min.", "r²SCAN single point with band energies (10 atoms, 560 k-points, bands at 333 k-points, spin-polarised): 3.9 min on 16 vCPUs (Intel Xeon).", "r²SCAN single point with density of states (10 atoms, 135 k-points, 1,080-point k-mesh for the density of states, spin-polarised): 95 s on 16 vCPUs (Intel Xeon).", "r²SCAN+SOC single point with density of states (10 atoms, 135 k-points, 1,080-point k-mesh for the density of states): 14 min on 16 vCPUs (Intel Xeon).", "Together these used 27 vCPU-hours."]}}